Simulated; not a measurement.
{"formula": "CdZn4Te4Se", "space_group": "Imm2", "property": "point defect", "of": {"defect": "Se vacancy"}, "method": {"name": "r²SCAN+rVV10 supercell at one k-point, searched from several starting structures in PBEsol, corrected for its size, and set against HSE06's band edges", "program": "VASP 6.6.1, with our DFT code for the band edges and the permittivity, and pydefect 0.10.1 for the correction", "known_error": "Seven anion vacancies' levels were 0.6 eV from measured ones on average; formation energies were 0.5 eV off for Schottky and Frenkel pairs, nearly all in halides, and a like calculation of neutral oxygen vacancies was 0.8 eV off."}, "notes": ["Charges from +2 to −4 were calculated, in a supercell of 50 atoms whose images lie 10.5 Å apart. There, at one mean-value k-point, away from Γ, VASP relaxed 19 defect structures with PBEsol, and then, with r²SCAN+rVV10, the best at each charge that the defect held. A relaxation stops, often at its first step in the second functional, once it is predicted to gain under 4 meV more in the first or 8 meV in the second, and that gain is counted. One that runs out of steps may have up to 50 meV left. The size correction (after Kumagai and Oba) uses a static permittivity of 10.3.", "The remaining notes are on the crystal's structure and ground state.", "The gap in r²SCAN+rVV10 is typically 20 to 30% too narrow, by our tests.", "With spin–orbit coupling a gap in r²SCAN+rVV10 is usually too narrow, so it needn't be nearer the real one than the gap without."], "caution": "Some of these results are doubtful; see the notes after them.", "structure": {"cell": {"a": 4.304, "b": 21.417, "c": 6.097}, "sites": [["Cd", "2a", 0, 0, 0], ["Zn", "4d", 0, 0.2029, 0.0334], ["Zn", "4d", 0, 0.4032, 0.0313], ["Te", "4d", 0, 0.1029, 0.2845], ["Te", "4d", 0, 0.3027, 0.2844], ["Se", "2b", 0, 0.5, 0.2459]], "relaxed_in": "r²SCAN+rVV10", "starting_structure": "a calculated one, made by putting other elements into a structure from the Materials Project or the Crystallography Open Database and relaxing it with the learned potential PET-OMat"}, "values": {"host_band_gap_eV": 2.03, "stable_charges": [2, 0, -1, -2], "transition_levels": [{"charges": "+2/0", "above_valence_band_eV": 0.46, "below_conduction_band_eV": 1.57}, {"charges": "0/-1", "above_valence_band_eV": 1.63, "below_conduction_band_eV": 0.4}, {"charges": "-1/-2", "above_valence_band_eV": 1.65, "below_conduction_band_eV": 0.38}], "formation_energy_with_fermi_level_at_valence_band_top_eV": {"+2": 0.52, "+1": 1.44, "0": 1.45, "-1": 3.08, "-2": 4.74, "-3": 7.51}, "formation_energy_with_fermi_level_in_mid_gap_eV": 1.45, "growth_for_these_energies": {"favours_the_defect": "most", "chemical_potentials_from_elements_at_0_K_eV": {"Se": -1.62}, "in_equilibrium_with": ["the phases into which the crystal would decompose, in its place", "elemental Cd", "solid CdTe from the Materials Project", "solid ZnSe from the Materials Project", "solid ZnTe from the Materials Project"]}, "opposite_growth": {"chemical_potentials_from_elements_at_0_K_eV": {"Se": -0.59}, "in_equilibrium_with": ["the phases into which the crystal would decompose, in its place", "elemental Te", "solid ZnSe from the Materials Project", "solid ZnTe from the Materials Project"], "adds_to_formation_energy_eV": 1.03}, "unpaired_electrons": {"+2": 0, "0": 0, "-1": 1, "-2": 0}, "capture_of_a_carrier": {"charge_before": 2, "captures": "electron", "zero_phonon_line_eV": 1.12, "relaxation_energy_eV": 0.93, "mean_phonon_energy_meV": 7, "huang_rhys_factor": 134.8, "classical_barrier_to_nonradiative_capture_eV": 0.01, "emission_peak_if_radiative_eV": null, "emission_width_at_300_K_eV": null}}, "ground_state": {"method": "r²SCAN+rVV10", "program": "our DFT code", "energy_above_hull_meV_per_atom": 13, "magnetic_order": "none"}, "notes_on_the_results": {"notes": ["Aligned by the mean electrostatic potential, HSE06's valence-band top lies 0.26 eV below r²SCAN+rVV10's, and its conduction-band bottom 0.22 eV above r²SCAN+rVV10's, whose gap is 1.55 eV with the supercell's settings. These values leave out spin–orbit coupling, which narrows the ground state's gap by 0.23 eV. Unless it is said below, a deep level stays put while those edges move, so its depth changes by that edge's shift.", "The level (+2/0) takes more than one electron at once (negative U), and there the charge +1 lies 0.45 eV higher.", "At a charge of +2, its 2 nearest Zn (at first 2.45 Å away) move about 0.65 Å outwards, and its 2 nearest Cd (at first 2.65 Å away) move about 0.65 Å outwards. At a charge of 0, its 2 nearest Zn (at first 2.45 Å away) move by up to 0.5 Å outwards and 0.4 Å inwards, and its 2 nearest Cd (at first 2.65 Å away) move about 0.75 Å inwards. At a charge of −1, with one unpaired electron and 54% of the atoms' spin on two Zn, two Cd and one Te, its 2 nearest Zn (at first 2.45 Å away) move about 0.3 Å inwards, and its 2 nearest Cd (at first 2.65 Å away) move about 0.85 Å inwards. At a charge of −2, one Cd atom nearby moves 1.0 Å towards the site, and then has 1 Zn at 2.60 Å, 1 Se at 2.84 Å, 1 Te at 3.02 Å and 1 Cd at 3.26 Å, while one other Cd atom moves 1.0 Å towards the site.", "These energies put the crystal 13 meV per atom above its competing phases of other formulas, which is within the functional's error, so it is taken as level with them, which narrows the chemical potentials' range or fixes them.", "At a charge of +2 the defect can capture an electron from the conduction-band bottom, which frees 1.12 eV. The atoms then move, by 15.3 amu^½ Å in mass-weighted distance, and give 0.93 eV to phonons, so the emission peaks at 0.19 eV. Of that relaxation, 0.03 eV is the correction for the cell's size, mostly for the ions' polarisation beyond it. The motion and its forces are only those within the cell. By the forces that set off that motion, the phonons' mean energy is 7 meV, and so the Huang–Rhys factor is 135. That makes the band 0.19 eV wide at half its height in the cold, and 0.52 eV at 300 K. The two states' parabolas cross 0.01 eV up, which is the classical barrier to capture without light. Any error in HSE06's gap passes into these energies. This capture is at the level (+2/+1), 0.91 eV above the valence-band top and 1.12 eV below the conduction-band bottom. That isn't among the levels above, since the state at a charge of +1 misses being stable by 0.45 eV where it comes nearest. In that state, with one unpaired electron and 38% of the atoms' spin on two Cd, its 2 nearest Zn (at first 2.45 Å away) move about 0.5 Å outwards, and its 2 nearest Cd (at first 2.65 Å away) move by 0.2 to 0.4 Å inwards. Stiff modes rule the phonons' mean energy, so the Huang–Rhys factor is a lower bound. By these energies so much of what the capture frees goes to phonons that it would hardly give light, so its peak and width are only for information. In our tests in GaN, this method's emission peaks were 0.15 to 0.9 eV too low.", "With the Fermi level at the valence-band top, the formation energy is 10.26 eV at a charge of −4. By these runs that charge is never stable, and in a larger cell the defect may not keep it.", "The size correction reaches 1.7 eV, so the energy at a charge of −3 is less sure. The charge −1 is stable by only 0.01 eV, which is within this method's error, so it may not be stable at all. Only the nearest neighbours are listed, so longer bonds may be left out."]}, "run_times": {"this_property": ["Our DFT code, r²SCAN single point, 2 runs (10 atoms): 8 s (36 k-points) and 19 s (200 k-points) on 4 vCPUs (AMD EPYC 9R45).", "Our DFT code, r²SCAN single point with band energies, 2 runs (10 atoms, 36 k-points): 14 s (bands at 4 k-points) and 42 s (bands at 60 k-points) on 4 vCPUs (Intel Xeon).", "Our DFT code, HSE06 single point (10 atoms, 48 k-points): 87 s on 16 vCPUs (AMD EPYC).", "Our DFT code, r²SCAN single point with band energies (10 atoms, 100 k-points, bands at 4 k-points): 13 s on 4 vCPUs (AMD EPYC).", "Our DFT code, r²SCAN DFPT Γ-point phonons, permittivity and Born charges with their ground state (10 atoms, 64 k-points, 432-point k-mesh for the density and further k-points of its own for the field's response): 2.0 min on 16 vCPUs (AMD EPYC).", "pydefect, finite-size charge corrections, 24 runs: 2 to 3 s each on 4 vCPUs, summing to 59 s.", "Its runs, timed or not, include those on the perfect crystal, and any on an element, but not those behind its hull of competing phases."]}}